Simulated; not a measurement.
{"formula": "Cs2InSb", "space_group": "Amm2", "property": "orbital make-up of the electronic states", "method": {"name": "r²SCAN+rVV10, with Löwdin's projections of the states", "program": "our DFT code", "known_error": "In our tests on 61 crystals, our DFT code and VASP agreed within 0.05 eV on a centre and 1 point on a share nine times in ten, but another choice of orbitals often changes a share by 10 to 60% of itself, and typically moves a centre by 0.1 eV, or by 0.3 for an early metal's d and 0.7 for a metal's p."}, "notes": ["Our DFT code projects the states on free atoms' orbitals, made orthogonal by Löwdin's method, and our own script averages over energy, so counts and shares are approximate.", "A shell's centre is the mean energy of the middle 80% of its filled states, over all its element's atoms, and its marks are the means around their 10% and 90% points. Its count includes its share of the bonds, so a formally empty shell has one too.", "Energies are from the valence-band top, and states are counted down to −17 eV. A shell may have gaps between its marks, so its centre is a mean and needn't be a level. Weight in a distant band can pull a mark far out, and the centre too.", "The shares of the highest filled and the lowest empty state are means over any states that are degenerate with them. Those within 0.3 eV can differ, since a flatter band nearby can outweigh that state.", "The rest of the states lies in shells that aren't named, such as most elements' outer s, or in no orbital, as between the atoms. At the lowest empty state it is so large that the named shells are a poor description. Most metals' empty p shells aren't projected on, so their neighbours' counts and shares take in part of that weight.", "The empty d shell of Cs isn't projected on, so the other atoms' shares take in part of that weight.", "These states are calculated without spin–orbit coupling, which would split Cs 5p, In 5p and Sb 5p."], "caution": "The crystal's structure or ground state is in some doubt; see the notes after the results.", "values": {"filled_shells": {"Cs 5p": {"electrons_per_atom": 5.9, "centre_eV": -9.88, "lower_mark_eV": -10.2, "upper_mark_eV": -9.4}, "In 5s": {"electrons_per_atom": 1.6, "centre_eV": -4.59, "lower_mark_eV": -7.7, "upper_mark_eV": -1.7}, "In 5p": {"electrons_per_atom": 2.0, "centre_eV": null, "lower_mark_eV": null, "upper_mark_eV": -0.3}, "Sb 5s": {"electrons_per_atom": 1.6, "centre_eV": -8.33, "lower_mark_eV": -9.6, "upper_mark_eV": -5.5}, "Sb 5p": {"electrons_per_atom": 4.0, "centre_eV": -1.35, "lower_mark_eV": -4.0, "upper_mark_eV": -0.4}}, "shares_within_0.3_eV_of_the_valence_band_top_percent": {"Sb 5p": 47, "In 5p": 29, "In 5s": 7, "the rest": 17}, "shares_within_0.3_eV_of_the_conduction_band_bottom_percent": {"In 5p": 68, "Sb 5p": 11, "In 5s": 1, "the rest": 20}, "shares_of_the_highest_filled_state_percent": {"Sb 5p": 51, "In 5p": 23, "In 5s": 12, "the rest": 15}, "shares_of_the_lowest_empty_state_percent": {"In 5p": 38, "Sb 5p": 20, "Sb 5s": 1, "the rest": 42}}, "structure": {"cell": {"a": 4.6, "b": 5.828, "c": 14.31}, "sites": [["Cs", "2a", 0, 0, 0], ["Cs", "2b", 0.5, 0, 0.3003], ["In", "2a", 0, 0, 0.7075], ["Sb", "2b", 0.5, 0, 0.5843]], "relaxed_in": "r²SCAN+rVV10", "starting_structure": "a calculated one from the Alexandria database"}, "ground_state": {"method": "r²SCAN+rVV10", "program": "our DFT code", "energy_above_hull_meV_per_atom": 86, "magnetic_order": "none"}, "notes_on_the_results": {"notes": ["Part of In 5p lies far down, among the s bands, which pull its lower mark down to −8.8 eV, and can pull its centre too, which comes out at −1.87 eV, so neither is given as a value.", "The highest energy at which Cs 5p holds most of the states is −9.49 eV, and the next band begins 0.55 eV above that.", "The remaining notes are on the crystal's structure and ground state.", "In r²SCAN+rVV10, a gap as narrow as this crystal's is often half the real one, or less."]}, "run_times": {"this_property": ["Our DFT code, r²SCAN+rVV10 single point with density of states (4 atoms, 252 k-points, 1,452-point k-mesh for the density of states): 12 s on 16 vCPUs (AMD EPYC)."]}}